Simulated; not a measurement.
{"formula": "Ba6Y2Ti4O17", "space_group": "P6_3/mmc", "property": "large polarons", "method": {"name": "r²SCAN, by Fröhlich's model and Feynman's solution of it, from the band masses, the Born charges and the vibrations at Γ", "program": "dft", "known_error": "In our tests on six simple semiconductors and halides, the electrons' coupling lay within 20% of the value that follows from measurements in five (listed by Devreese, arXiv:cond-mat/0004497) and was half of it in CuCl (whose measured phonon we took from memory), and holes, edges of d or f bands and compounds of Pb, Bi or Po weren't tested."}, "notes": ["The remaining notes are on the crystal's structure and ground state.", "In a wide-gap oxide of Ti, V, Nb, Ta, Mo or W, the gap in r²SCAN is typically 0 to 15% below the measured edge of absorption, by our tests."], "caution": "Some of these results are doubtful; see the notes after them.", "structure": {"cell": {"a": 5.934, "c": 29.719}, "sites": [["Ba", "2a", 0, 0, 0], ["Ba", "2b", 0, 0, 0.25], ["Ba", "4f", "1/3", "2/3", 0.0897], ["Ba", "4f", "1/3", "2/3", 0.6843], ["Y", "4e", 0, 0, 0.1268], ["Ti", "4f", "1/3", "2/3", 0.2039], ["Ti", "4f", "1/3", "2/3", 0.5543], ["O", "4f", "1/3", "2/3", 0.005], ["O", "6h", 0.4819, 0.9638, 0.25], ["O", "12k", 0.1681, 0.3362, 0.5772], ["O", "12k", 0.1757, 0.3514, 0.1698]], "relaxed_in": "r²SCAN", "starting_structure": "a measured one from the Crystallography Open Database"}, "values": {"electron_frohlich_coupling": null, "electron_polaron_binding_meV": null, "electron_polaron_mass_m_e": null, "hole_frohlich_coupling": null, "hole_polaron_binding_meV": null, "hole_polaron_mass_m_e": null, "mean_longitudinal_polar_phonon_meV": null}, "ground_state": {"method": "r²SCAN", "program": "dft", "energy_above_hull_meV_per_atom": 0, "magnetic_order": "none"}, "notes_on_the_results": {"notes": ["A vibration at Γ is imaginary, at 70i cm⁻¹, so the crystal would distort. That vibration's kinetic energy is 58% O and 41% Ba. The model can't be solved with that vibration. ε∞, which doesn't depend on the vibrations, is 4.12."]}, "run_times": {"this_property": ["r²SCAN DFPT Γ-point phonons, permittivity and Born charges with their ground state (58 atoms, 16 k-points, further k-points of its own for the field's response): 4.6 min on 16 vCPUs (AMD EPYC).", "r²SCAN single point with band energies (58 atoms, 16 k-points, bands at 42 k-points): 36 s on 16 vCPUs (AMD EPYC).", "Together these used 83 vCPU-minutes."]}}